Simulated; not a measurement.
{"formula": "VRhIr", "space_group": "Cmcm", "property": "relaxed structure and formation energy", "method": {"name": "r²SCAN", "program": "dft", "known_error": "On alloys and other crystals with few anions or none in our tests, it missed measured formation enthalpies by 0.05 eV per atom and volumes by 1.5% on average. Its competing phases and elements may have used any of our builds. Put on one zero, their energies agreed within 0.13 meV per atom in nine of ten, but about one magnetic run in fifty ended in another state."}, "notes": ["A learned potential took the relaxation's first steps, and DFT finished it. No distortion of lower symmetry was looked for, except any that an order of spins or orbitals brings, so the crystal may be unstable against one.", "The values with spin–orbit coupling rest on a further run, with no atom moved. All the others leave it out.", "The hull is built from a list of measured and predicted phases of these elements, in the same method. Most of those were relaxed by a learned potential and then loosely by DFT, which in a few left the potential's cell as it was.", "In our tests the cohesive energies of 22 transition metals missed by 0.4 eV per atom on average, and a compound carries its elements' errors in proportion.", "The states at the Fermi level are averaged over about 0.1 eV.", "The formation energy is relative to bcc V, fcc Rh and fcc Ir.", "Our list of phases has no other structure of this formula, so none was compared."], "structure": {"cell": {"a": 2.74, "b": 13.879, "c": 4.295}, "sites": [["V", "4c", 0, 0.1088, 0.25], ["Rh", "4c", 0, 0.7725, 0.25], ["Ir", "4c", 0, 0.4411, 0.25]], "relaxed_in": "r²SCAN", "before_relaxation": {"source": "a calculated one from the Alexandria database", "space_group": "Cmcm", "cell": {"a": 2.753, "b": 14.054, "c": 4.328}, "sites": [["V", "4c", 0, 0.1095, 0.25], ["Rh", "4c", 0, 0.7746, 0.25], ["Ir", "4c", 0, 0.4418, 0.25]]}}, "values": {"formation_energy_eV_per_atom": -0.434, "energy_above_hull_meV_per_atom": 79, "cohesive_energy_eV_per_atom": 6.18, "band_gap_eV": 0.0, "states_at_fermi_level_per_eV_per_atom": 0.97, "unenhanced_sommerfeld_coefficient_mJ_per_K2_per_mol_of_atoms": 2.28, "density_g_per_cm3": 14.07, "volume_Å3_per_atom": 13.61, "magnetic_order": "none", "formation_energy_with_spin_orbit_eV_per_atom": -0.439, "band_gap_with_spin_orbit_eV": 0.0, "states_at_fermi_level_with_spin_orbit_per_eV_per_atom": 0.99, "dimensions_of_bonding": 3, "is_polar": false, "nearest_neighbours_Å": {"Rh–Rh": 2.62, "V–Ir": 2.64}, "neighbours": {"V": "6 Ir (4 at 2.64 and 2 at 2.70 Å), 4 Rh (2 at 2.65 and 2 at 2.71 Å) and 2 V at 2.74 Å [anticuboctahedron]", "Rh": "6 Rh (4 at 2.62 and 2 at 2.74 Å), 4 V (2 at 2.65 and 2 at 2.71 Å) and 2 Ir at 2.71 Å [anticuboctahedron]", "Ir": "6 V (4 at 2.64 and 2 at 2.70 Å), 4 Ir (2 at 2.70 and 2 at 2.74 Å) and 2 Rh at 2.71 Å [anticuboctahedron]"}, "lowest_mixture_of_other_formulas": [{"formula": "VRh3", "space_group": "P6_3/mmc", "share_of_atoms": 0.444, "formation_energy_eV_per_atom": -0.424, "structure_is_from": "the Materials Project"}, {"formula": "VIr", "space_group": "Cmmm", "share_of_atoms": 0.333, "formation_energy_eV_per_atom": -0.605, "structure_is_from": "the Materials Project"}, {"formula": "VIr3", "space_group": "P6_3/mmc", "share_of_atoms": 0.222, "formation_energy_eV_per_atom": -0.554, "structure_is_from": "the Materials Project"}], "energy_above_that_mixture_meV_per_atom": 79}, "notes_on_the_results": {"notes": ["The VRh₃ in the mixture lies 9 meV per atom below a measured form, which is in space group Pm-3m (COD 1523066).", "The VIr₃ in the mixture lies 19 meV per atom below a measured form, which is in space group Pm-3m (COD 1538096).", "No lower state came from starting with parallel or opposed spins."]}, "run_times": {"relaxation_and_ground_state": ["The learned potential PET-OMat, first guess at the structure, which DFT may not use (6 atoms): 8 s on 4 vCPUs (AMD EPYC).", "r²SCAN single point, 14 runs (6 atoms): from 8 s (560 k-points, light settings) to 43 s (560 k-points, spin-polarised, light settings) on 4 vCPUs (Intel Xeon), summing to 5.8 min.", "r²SCAN single point, 4 runs (12 atoms, spin-polarised, light settings): from 14 s (280 k-points) to 53 s (378 k-points) on 16 vCPUs (Intel Xeon), summing to 1.8 min.", "r²SCAN relaxation (6 atoms, 450 k-points, 5 steps): 22 s on 4 vCPUs (Intel Xeon).", "r²SCAN relaxation (6 atoms, 1,080 k-points, 5 steps): 14 s on 16 vCPUs (Intel Xeon).", "r²SCAN single point with band energies (6 atoms, 560 k-points, bands at 415 k-points): 8 s on 16 vCPUs (Intel Xeon).", "r²SCAN single point with density of states (6 atoms, 288 k-points, 2,304-point k-mesh for the density of states): 10 s on 4 vCPUs (Intel Xeon).", "r²SCAN+SOC single point with density of states (6 atoms, 288 k-points, 2,304-point k-mesh for the density of states): 29 s on 16 vCPUs (Intel Xeon).", "Together these used 68 vCPU-minutes."]}}